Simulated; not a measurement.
{"formula": "CrAu14Sn", "space_group": "Amm2", "property": "relaxed structure and formation energy", "method": {"name": "r²SCAN", "program": "dft", "known_error": "On magnetic metals in our tests, it missed measured formation enthalpies by 0.08 eV per atom and volumes by 2% on average. Its competing phases and elements may have used any of our builds. Put on one zero, their energies agreed within 0.13 meV per atom in nine of ten, but about one magnetic run in fifty ended in another state."}, "notes": ["A learned potential took the relaxation's first steps, and DFT finished it. No distortion of lower symmetry was looked for, except any that an order of spins or orbitals brings, so the crystal may be unstable against one.", "The values with spin–orbit coupling rest on a further run, with no atom moved and the spins started along c. All the others leave it out.", "The hull is built from a list of measured and predicted phases of these elements, in the same method. Most of those were relaxed by a learned potential and then loosely by DFT, which in a few left the potential's cell as it was.", "In our tests the cohesive energies of 22 transition metals missed by 0.4 eV per atom on average, and a compound carries its elements' errors in proportion.", "The states at the Fermi level are averaged over about 0.1 eV.", "A label such as Au1 counts that element's sites, in the structure's order.", "Our list of phases has no other structure of this formula, so none was compared.", "r²SCAN puts the magnetic metals Cr, Fe and Co too low in energy beside many of their compounds, so one that has been made can seem unstable, most of all where that element is among its competing phases. In our tests, the formation energies of CoSb, Co₂P, Zr₂Co, HfCo₂, FeGe, FeSi and Cr₃Si lay about 0.1 to 0.2 eV per atom above measured ones, but those of Pt's alloys with Cr or Fe (CrPt₃, FePt, FePt₃ and Fe₃Pt) lay about as far below. r²SCAN puts grey tin, the reference for Sn, about 0.1 eV per atom too far below white tin, the metal (against the real difference in Mehl et al., arXiv:2010.07168). So a metal's formation energy can be about 0.1 eV too high for each Sn atom, as our fit to measured intermetallics also finds, with a wide scatter. That changes its energy above the hull only where elemental Sn is a competing phase.", "A non-collinear magnetic order, of which none was calculated, may be lower.", "r²SCAN can give a metal moments that are too large, or that the real one lacks, and can choose the wrong order."], "caution": "Some of these results are doubtful; see the notes after them.", "values": {"formation_energy_eV_per_atom": -0.005, "energy_above_hull_meV_per_atom": 37, "cohesive_energy_eV_per_atom": 3.42, "band_gap_eV": 0.0, "states_at_fermi_level_per_eV_per_atom": 0.33, "unenhanced_sommerfeld_coefficient_mJ_per_K2_per_mol_of_atoms": 0.77, "density_g_per_cm3": 17.13, "volume_Å3_per_atom": 17.74, "magnetic_order": "antiferromagnetic", "kind_of_order_is_decided_in_this_method": true, "net_moment_μB_per_formula_unit": 0.0, "formation_energy_with_spin_orbit_eV_per_atom": -0.004, "band_gap_with_spin_orbit_eV": 0.0, "states_at_fermi_level_with_spin_orbit_per_eV_per_atom": 0.35, "dimensions_of_bonding": 3, "is_polar": true, "nearest_neighbours_Å": {"Au–Au": 2.89, "Cr–Au": 2.9, "Au–Sn": 2.91}, "neighbours": {"Cr": "10 Au (4 at 2.90, 4 at 2.91 and 2 at 2.94 Å) and 2 Sn at 2.94 Å [anticuboctahedron]", "Au1, Au2 and Au6": "12 Au at 2.90 to 2.98 Å [anticuboctahedron]", "Au3": "11 Au at 2.89 to 2.98 Å and 1 Cr at 2.94 Å [cuboctahedron]", "Au4": "11 Au at 2.90 to 2.94 Å and 1 Sn at 3.01 Å [cuboctahedron]", "Au5": "8 Au at 2.90 to 2.96 Å, 2 Sn at 2.91 and 2.92 Å and 2 Cr at 2.91 Å [anticuboctahedron]", "Au7": "10 Au at 2.89 to 2.97 Å, 1 Cr at 2.90 Å and 1 Sn at 2.91 Å [cuboctahedron]", "Sn": "10 Au (6 at 2.91, 2 at 2.92 and 2 at 3.01 Å) and 2 Cr at 2.94 Å [anticuboctahedron]"}, "lowest_mixture_of_other_formulas": [{"formula": "Au", "share_of_atoms": 0.562}, {"formula": "CrAu4", "space_group": "I4/m", "share_of_atoms": 0.312, "formation_energy_eV_per_atom": -0.08, "structure_is_from": "the Materials Project"}, {"formula": "AuSn", "space_group": "P6_3/mmc", "share_of_atoms": 0.125, "formation_energy_eV_per_atom": -0.13, "structure_is_from": "the Materials Project"}], "energy_above_that_mixture_meV_per_atom": 37}, "structure": {"cell": {"a": 9.611, "b": 5.875, "c": 10.054}, "sites": [["Cr", "2a", 0, 0, 0], ["Au", "2b", 0.5, 0, 0.1562], ["Au", "2b", 0.5, 0, 0.6571], ["Au", "4c", 0.2471, 0, 0.8284], ["Au", "4c", 0.2544, 0, 0.326], ["Au", "4d", 0, 0.248, 0.251], ["Au", "4e", 0.5, 0.2489, 0.9073], ["Au", "8f", 0.2486, 0.2469, 0.0765], ["Sn", "2a", 0, 0, 0.5012]], "relaxed_in": "r²SCAN", "before_relaxation": {"source": "a calculated one from the Alexandria database", "space_group": "Amm2", "cell": {"a": 9.576, "b": 5.954, "c": 10.233}, "sites": [["Cr", "2a", 0, 0, 0], ["Au", "2b", 0.5, 0, 0.161], ["Au", "2b", 0.5, 0, 0.6611], ["Au", "4c", 0.2475, 0, 0.8311], ["Au", "4c", 0.2544, 0, 0.3293], ["Au", "4d", 0, 0.2475, 0.2523], ["Au", "4e", 0.5, 0.2489, 0.9122], ["Au", "8f", 0.2478, 0.2457, 0.0792], ["Sn", "2a", 0, 0, 0.503]]}}, "notes_on_the_results": {"notes": ["The formation energy is relative to antiferromagnetic bcc Cr, fcc Au and grey Sn.", "In its magnetic order, a distortion strains the crystal by up to 0.4% and shifts atoms by up to 0.01 Å, which is averaged out in the structure that is given."]}, "run_times": {"relaxation_and_ground_state": ["The learned potential PET-OMat, first guess at the structure, which DFT may not use (16 atoms): 13 s on 4 vCPUs (AMD EPYC).", "r²SCAN single point (16 atoms, 32 k-points, spin-polarised): 37 s on 4 vCPUs (Intel Xeon).", "r²SCAN single point, 15 runs (spin-polarised): from 20 s (16 atoms, 180 k-points, light settings) to 6.7 min (32 atoms, 384 k-points) on 16 vCPUs, summing to 31 min.", "r²SCAN relaxation, 7 runs (spin-polarised): from 62 s (16 atoms, 144 k-points, 6 steps) to 10 min (32 atoms, 384 k-points, 4 steps) on 16 vCPUs, summing to 34 min.", "r²SCAN single point with band energies (32 atoms, 384 k-points, bands at 124 k-points, spin-polarised): 16 min on 16 vCPUs (Intel Xeon).", "r²SCAN single point with density of states (32 atoms, 45 k-points, 360-point k-mesh for the density of states, spin-polarised): 8.1 min on 16 vCPUs (Intel Xeon).", "r²SCAN+SOC single point with density of states (32 atoms, 45 k-points, 360-point k-mesh for the density of states): 14 min on 16 vCPUs (Intel Xeon).", "Together these used 28 vCPU-hours."]}}